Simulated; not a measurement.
{"title": "Selective deposition: a molecule's loss from a full layer of EtOH [ethanol] on amorphous Ta₂O₅ with 4.7 OH per nm², by H₂O [water]", "notation": "A star marks what is bound to the surface. Where an atom or a bond is called the face's, it may be the layer's.", "scope": "Only a few sorts of loss were searched, and “the by-product” is whatever leaves the layer. No other isomer of what leaves was searched.", "series": [{"series": "Selective deposition: a molecule's loss from a layer of EtOH [ethanol] on each surface, by H₂O [water]", "what_changes": "the surface"}, {"series": "Selective deposition: a molecule's loss from a layer of each inhibitor on amorphous Ta₂O₅ with 4.7 OH per nm², by H₂O [water]", "what_changes": "the inhibitor"}, {"series": "Selective deposition: a molecule's loss from a layer of EtOH [ethanol] on amorphous Ta₂O₅ with 4.7 OH per nm², by each co-reactant", "what_changes": "the co-reactant"}], "method": {"slab": "The slab was cut from a glass that the learned potential PET-MAD-S 1.6 quenched from the melt, and that r²SCAN+rVV10 relaxed to zero stress. Its lower part is held, and carries three split water molecules. That potential placed the water, and annealed the slab, and r²SCAN+rVV10 then chose among several forms. It carries a layer of C₂H₅O from EtOH, held by O–Ta bonds, in place of some of the face's OH (EtOH + OH* → C₂H₅O* + H₂O), with 6 in the cell, or 4.7 per nm². Learned potentials proposed that packing, and it's full by our own criterion. For each sort of loss up to three molecules were tried, from the half that the potential finds better held (or the nearest pairs, for a disulfide), and the easiest is given. A weaker one may go sooner, and the last ones later. For this record DFT relaxed all but the 49 held atoms of the slab's 138 (Ta₂₄C₁₂H₃₆O₆₆), in a periodic cell of 11.13 by 11.42 Å at 92° (1.27 nm²) that is 30 Å high.", "dft": "Plane-wave PAW DFT, with a cutoff of 540 eV (around which the plane waves fade out), the Γ point alone, Gaussian smearing of 0.01 eV and a dipole correction. Each gas is one molecule in a box, at the same cutoff. Structures were converged on r²SCAN+rVV10's own forces, to 0.03 eV/Å unless a doubt says otherwise, by our optimiser, in which a learned potential only chooses the next point. Each energy is then a single point with a search for lower electronic states, magnetic ones included. The values in HSE06-D3(BJ), optB88-vdW, rev-vdW-DF2 and ωB97M-V are such single points on r²SCAN+rVV10's structures, and not those methods' own minima or saddles.", "search_for_poses": "The bound state is the lowest unreacted one that the searches for reactions met, so only places near the reacting sites were tried.", "search_for_reactions": "The sorts of reaction were chosen by rule, from the molecule's groups and the face's sites. Each was searched with the potential PET-MAD (PET-MAD-S 1.6, learned from r²SCAN without spin), with D3(BJ) added, from many docked starts at a few sites of each kind, by climbing from half-made bonds and by driving them. DFT followed the likeliest paths of the likeliest sorts, going by their tops and by how firmly their products are held. A product is its own path's, and a lower one may lie at another site. A saddle has a negative curvature in DFT, and was followed down on both sides. No barrier was searched for between the gas, the bound state and a path's own start. A lower path, or another reaction altogether, may exist.", "warnings": "The optimiser's points go through the program's interface for dynamics, which can warn of a trajectory's energy whenever the search jumps to an unrelated structure. A real change of electronic state at a given structure shows against its single point, and is then listed as a doubt.", "states": "All of these are r²SCAN+rVV10's, unless a key names another method. An atom's number is its place in the cell, and a bonded neighbour is any atom within about 1.3 times the sum of the covalent radii, which at a saddle can be a mere contact. Energies count from the surface before the step, with any arriving gas far away. An imaginary wavenumber is from DFT's curvature along a direction that the optimiser's model gave, so its size is a lower limit. A slab's gap and edges are those of the whole thin slab at its k-points, surface states and underside included, so they aren't the material's own. Where a molecule has no bound empty level, its LUMO is a state of its box. The dipole is the whole cell's, and is positive where its positive end is on top. Lists of vibrations hold the other atoms still, and so can give a smaller imaginary one. Positions are those of the molecule and the atoms that hold it, with the vacuum along +z."}, "known_errors": ["This method's transition states missed our check against measurements: r²SCAN+rVV10 put 18 of 19, mostly of small molecules on silicon and metals, lower against the gas than experiments do, and was off by 0.38 eV on average (76% of their mean size, or 3.7 decades in a rate at 250 °C), and rev-vdW-DF2 by 0.30 eV (59%). A second check judged r²SCAN+rVV10's mean errors by pass marks that we fixed beforehand. Its measurements are mostly of small molecules, and its desorptions mostly of weakly bound ones, near 200 K. The 55 free-energy barriers to desorption from metals were 22% off, mostly too high, which passes, but is no better than guessing one value for all (rev-vdW-DF2 was 30% off, mostly too low, and misses). Without Au and Ag r²SCAN+rVV10's error is 32%, which would miss. The 31 on bare oxides and graphite were 18% off, which passes (rev-vdW-DF2 was 29% off, and misses). The 20 prefactors of desorption were 1.5 decades off, mostly too high, which only just passes, but is no better than guessing one value for all. The 16 free-energy barriers to a first reaction on metals were 26% off, mostly too low, which misses (rev-vdW-DF2 was 26% off, mostly too low, and misses). The 14 free-energy barriers to a layer's decomposition on metals were 51% off, mostly too high, which misses, and is no better than guessing one value for all (rev-vdW-DF2 was 50% off, and misses). The worst was four times too high, in a perfect layer that left its fragments no free site, and 3 more layers gave no value. The 10 chances that a precursor reacts at a collision were 4.2 decades off, too high in 8, which misses, and is no better than guessing one value for all (rev-vdW-DF2 was 4.0 decades off, too high in 8, and misses). About half of those references are our estimates from the dose that saturates a face, whereas the calculation is for its best site. The 12 chances that H₂ or CH₄ reacts at a collision with a metal were 1.6 decades off, too high in 12, which passes (rev-vdW-DF2 was 1.0 decades off, too high in 10, and passes). The 43 full layers' densities were 27% off, which misses. On metals the outcome was right for 42 of 43 molecules that react on heating, and 18 of 27 that leave whole, which misses. Another 5 of its slowest cases hadn't ended. No rate was checked for a precursor of Mo, Ru or Hf, on a native oxide, or for any precursor on a layer.", "Outside the rates, energies are electronic ones, extrapolated to no smearing, with no zero-point, thermal or entropy terms and no spin–orbit coupling. They hold for this slab and coverage, and the slab's size wasn't varied for this case.", "The layer is one small, perfect patch, and its neighbours' rearranging adds noise to every energy. A molecule beside a gap, a step or an earlier loss may go much sooner. One that has made further bonds to the face or to its neighbours, which this layer leaves out, may go much later.", "These are calculated steps on ideal slabs, and no forecast of whether or where a film grows, even where the methods agree. A rule that we built on such steps called 22 of 50 published cases of selective deposition rightly (44%), where always saying “no selectivity” gets 25.", "The Ta₂O₅ slab isn't in its lowest form. The values here count from the slab as it was prepared, unless they say otherwise."], "doubts": ["This is one patch of 1.3 nm² of one glass, whose sites differ from each other and from other patches'.", "Some of these results are doubtful; see the notes after them."], "binding": {"value": {"quantity": "adsorption energy, which is negative where it binds. With its sign turned it's the barrier to desorption, if none lies in the way of adsorption", "eV": {"r²SCAN+rVV10": -0.7, "HSE06-D3(BJ)": -0.55, "optB88-vdW": -0.67, "rev-vdW-DF2": -0.6, "ωB97M-V": -0.67}, "agreement": "The slab's 5 methods with dispersion agree on the sign, and span 0.15 eV, or 21% of r²SCAN+rVV10's value."}, "held_by": "1 bond between its O and the face's Ta and 2 hydrogen bonds between its H and the face's O", "shortest_distances_Å": {"its O to the face's Ta": 2.4, "its H to the face's O": 1.98}, "states": {"the surface alone": {"bonded_neighbours_Å": {"Ta72": "O68 1.87, O93 1.87, O56 1.88, O66 1.92, O63 2.08"}, "bader_charges_e": {"Ta72": 2.97}, "gap_eV": {"r²SCAN+rVV10": 3.63, "HSE06-D3(BJ)": 4.71}, "band_edges_from_the_vacuum_eV": {"r²SCAN+rVV10": {"highest_filled": -5.9, "lowest_empty": -2.27}, "HSE06-D3(BJ)": {"highest_filled": -6.65, "lowest_empty": -1.94}}, "dipole_e_Å": 0.82}, "the free molecule": {"bonded_neighbours_Å": {"O139": "H140 0.96, H141 0.96", "H141": "O139 0.96"}, "bader_charges_e": {"O139": -1.13, "H141": 0.57}, "homo_lumo_gap_eV": {"r²SCAN+rVV10": 7.22, "HSE06-D3(BJ)": 7.97}}, "the bound molecule": {"bonded_neighbours_Å": {"Ta72": "O93 1.88, O68 1.91, O66 1.92, O56 1.93, O63 2.07, O139 2.40", "O139": "H141 0.97, H140 0.98, Ta72 2.40", "H141": "O139 0.97"}, "bader_charges_e": {"Ta72": 3.0, "O139": -1.21, "H141": 0.62, "sum over the atoms from the gas": 0.03}, "gap_eV": {"r²SCAN+rVV10": 3.64, "HSE06-D3(BJ)": 4.72}, "dipole_e_Å": 0.82}}, "vibrations": {"method": "r²SCAN+rVV10, harmonic, with imaginary wavenumbers written as negative", "moving_atoms": "H2O2", "zero_point_energy_less_the_reactants_eV": 0.11, "wavenumbers_per_cm": [3679, 3515, 1658, 749, 672, 629, 435, 344, 264, 247, 239, 165]}, "positions_Å": "O56 -1.78 3.09 14.67; O63 -2.78 5.72 15.19; O66 -4.75 4.26 15.25; O68 -3.68 2.04 16.17; Ta72 -3.03 3.81 15.97; O93 -3.20 4.32 17.77; O139 -0.78 4.34 16.64; H140 -0.51 5.23 16.35; H141 -0.23 3.78 16.07"}, "reactions": [{"sort": "the group's replacement by the co-reactant", "equation": "C₂H₅O* + H₂O → EtOH + OH*", "reacting_bonds": {"where_the_path's_search_began": "at a Ta atom bonded to five O, for the third molecule that was tried", "bonds_to_form": ["H140–O93", "O139–Ta72"], "bonds_to_break": ["O139–H140"], "bonds_free_to_break_or_stay": ["O93–Ta72"]}, "outcome": "One saddle was found on the path.", "values": [{"quantity": "barrier, from the bound molecule to the highest saddle", "eV": {"r²SCAN+rVV10": 0.67, "HSE06-D3(BJ)": 0.66, "optB88-vdW": 0.66, "rev-vdW-DF2": 0.64, "ωB97M-V": 0.73}, "agreement": "The slab's 5 methods with dispersion span 0.09 eV, or 13% of r²SCAN+rVV10's value."}, {"quantity": "energy of the highest saddle, from the reactants apart", "eV": {"r²SCAN+rVV10": -0.03, "HSE06-D3(BJ)": 0.12, "optB88-vdW": -0.01, "rev-vdW-DF2": 0.04, "ωB97M-V": 0.07}, "agreement": "The slab's 5 methods with dispersion lie on both sides of zero, and span 0.15 eV."}, {"quantity": "reaction energy with all the products on the surface, from the reactants apart", "eV": {"r²SCAN+rVV10": -0.35, "HSE06-D3(BJ)": -0.2, "optB88-vdW": -0.26, "rev-vdW-DF2": -0.19, "ωB97M-V": -0.36}, "agreement": "The slab's 5 methods with dispersion agree on the sign, and span 0.17 eV, or 49% of r²SCAN+rVV10's value."}, {"quantity": "reaction energy with the by-product in the gas, from the reactants apart", "eV": {"r²SCAN+rVV10": 0.33, "HSE06-D3(BJ)": 0.38, "optB88-vdW": 0.42, "rev-vdW-DF2": 0.32, "ωB97M-V": 0.37}, "agreement": "The slab's 5 methods with dispersion agree on the sign, and span 0.10 eV, or 30% of r²SCAN+rVV10's value."}, {"quantity": "desorption energy of the by-product, which includes the surface's relaxation afterwards, with no barrier searched for", "eV": {"r²SCAN+rVV10": 0.68, "HSE06-D3(BJ)": 0.58, "optB88-vdW": 0.68, "rev-vdW-DF2": 0.51, "ωB97M-V": 0.73}, "agreement": "The slab's 5 methods with dispersion agree on the sign, and span 0.22 eV, or 32% of r²SCAN+rVV10's value."}], "states": [{"state": "the path's start", "is": "a minimum", "energy_eV": -0.52, "lengths_Å": {"H140–O93": 2.4, "O139–Ta72": 2.37, "O139–H140": 0.96, "O93–Ta72": 1.91}}, {"state": "the saddle", "is": "a saddle", "energy_eV": -0.03, "lengths_Å": {"H140–O93": 1.18, "O139–Ta72": 2.16, "O139–H140": 1.24, "O93–Ta72": 2.09}, "angles_deg": {"O139–H140–O93": 136, "Ta72–O93–H140": 81, "H140–O139–Ta72": 77, "O93–Ta72–O139": 64}, "imaginary_wavenumber_per_cm": 897, "bonded_neighbours_Å": {"Ta72": "O68 1.86, O56 1.89, O66 1.91, O93 2.09, O63 2.10, O139 2.16, H140 2.24", "O93": "H140 1.18, C92 1.44, Ta72 2.09", "O139": "H141 0.96, H140 1.24, Ta72 2.16", "H140": "O93 1.18, O139 1.24, Ta72 2.24"}, "bader_charges_e": {"Ta72": 3.02, "O93": -1.22, "O139": -1.24, "H140": 0.63}, "gap_eV": {"r²SCAN+rVV10": 3.55, "HSE06-D3(BJ)": 4.62}, "dipole_e_Å": 0.8}, {"state": "the path's end", "is": "a minimum", "energy_eV": -0.35, "lengths_Å": {"H140–O93": 0.97, "O139–Ta72": 1.99, "O139–H140": 1.89, "O93–Ta72": 2.21}, "bonded_neighbours_Å": {"Ta72": "O68 1.87, O66 1.89, O56 1.94, O139 1.99, O63 2.10, O93 2.21", "O93": "H140 0.97, C92 1.46, Ta72 2.21", "O139": "H141 0.96, Ta72 1.99", "H140": "O93 0.97"}, "bader_charges_e": {"Ta72": 3.03, "O93": -1.18, "O139": -1.23, "H140": 0.62}, "gap_eV": {"r²SCAN+rVV10": 3.58, "HSE06-D3(BJ)": 4.64}, "dipole_e_Å": 0.93}, {"state": "the surface after the step", "is": "a minimum", "lengths_Å": {"O139–Ta72": 1.9}, "bonded_neighbours_Å": {"Ta72": "O68 1.86, O56 1.87, O139 1.90, O66 1.92, O63 2.08", "O139": "H141 0.96, Ta72 1.90"}, "bader_charges_e": {"Ta72": 2.98, "O139": -1.2}, "gap_eV": {"r²SCAN+rVV10": 3.64, "HSE06-D3(BJ)": 4.71}, "band_edges_from_the_vacuum_eV": {"r²SCAN+rVV10": {"highest_filled": -6.02, "lowest_empty": -2.38}, "HSE06-D3(BJ)": {"highest_filled": -6.78, "lowest_empty": -2.06}}, "dipole_e_Å": 0.74}, {"state": "the leaving gas", "is": "a molecule of C₂H₆O", "lengths_Å": {"H140–O93": 0.96}, "bonded_neighbours_Å": {"O93": "H140 0.96, C92 1.43", "H140": "O93 0.96"}, "bader_charges_e": {"O93": -1.11, "H140": 0.56}, "homo_lumo_gap_eV": {"r²SCAN+rVV10": 6.36, "HSE06-D3(BJ)": 6.98}}], "vibrations_at_its_top": {"method": "r²SCAN+rVV10, harmonic, with imaginary wavenumbers written as negative", "moving_atoms": "C2H7O2Ta", "zero_point_energy_less_the_reactants_eV": -0.01, "wavenumbers_per_cm": [3825, 3108, 3103, 3081, 3028, 3020, 1898, 1504, 1486, 1477, 1410, 1385, 1318, 1272, 1161, 1110, 1060, 928, 812, 696, 629, 548, 475, 425, 295, 285, 240, 235, 176, 160, 142, 135, 115, 84, 67, -900]}, "positions_Å": {"the saddle": "O56 9.35 3.21 14.74; O63 8.29 5.72 15.22; O66 6.31 4.20 15.01; O68 7.36 2.01 16.17; Ta72 7.95 3.75 15.88; C91 11.11 4.63 18.91; C92 10.54 4.72 17.51; O93 9.27 4.05 17.48; H94 12.09 5.11 18.93; H95 11.23 3.59 19.22; H96 10.47 5.14 19.62; H97 10.41 5.76 17.20; H98 11.18 4.23 16.78; O139 7.09 4.56 17.70; H140 8.31 4.55 17.95; H141 6.61 5.40 17.65", "the surface after the step": "O56 9.43 3.18 14.72; O63 8.31 5.69 15.16; O66 6.25 4.31 15.21; O68 7.34 2.01 16.05; Ta72 7.99 3.73 15.78; O139 8.51 4.13 17.57; H141 8.85 5.00 17.79"}}], "rates": {"about": "Rates are by transition-state theory, from each named method's energies on r²SCAN+rVV10's structures, with a value for each temperature. The spread is the range of the methods' logarithms. rev-vdW-DF2 and optB88-vdW are close kin, so their agreement shows little. Gases are ideal, with their translation, rigid rotation, symmetry number and spin. Calculated vibrations are r²SCAN+rVV10's harmonic ones, of the whole molecule and of the surface's light atoms that it engages. A small imaginary one counts as real, and any under 50 cm⁻¹ is raised to that. Every site is taken to cover 0.2 nm², to match the calculated one, to ignore its neighbours and to trap each molecule that strikes it while it's empty. Desorption follows from that by detailed balance. “At once” marks a constant over kT/h, about 10¹³ s⁻¹, where this theory fails and no spread is given. A reaction's rate is how fast an unreacted site is converted for good, if that were its only reaction. A layer's group that leaves as a molecule counts as lost only once it's in the gas. The rate includes the wait for a molecule, so it can't exceed the collisions, and methods that all reach that limit may still differ on the barrier. Tunnelling, other conformers and a weakly bound molecule's free gliding are left out, so the spread isn't the whole error. These are single steps on an ideal face, and not rates of growth.", "celsius": [150, 250, 350, 450], "gas_pressure_Pa": 10, "log10_collisions_with_a_site_per_second": [4.8, 4.7, 4.7, 4.7], "the_whole_molecule": {"vibrations": "calculated", "entropy_of_adsorption_J_per_mol_K_at_250_C_and_1_bar": -151, "desorption": {"log10_prefactor_per_second_at_250_C": 16.4, "arrhenius_activation_energy_eV_at_250_C": {"r²SCAN+rVV10": 0.59, "rev-vdW-DF2": 0.49, "optB88-vdW": 0.56, "HSE06-D3(BJ)": 0.43, "ωB97M-V": 0.55}, "log10_rate_constant_per_second": {"r²SCAN+rVV10": [9.3, 10.7, 11.6, 12.2], "rev-vdW-DF2": [10.6, 11.7, 12.4, 12.9], "optB88-vdW": [9.7, 11.0, 11.9, 12.5], "HSE06-D3(BJ)": [11.2, 12.2, 12.9, "at once"], "ωB97M-V": [9.8, 11.1, 11.9, 12.5], "spread": [1.9, 1.5, 1.3, null]}}, "log10_share_of_sites_taken_if_it_did_not_react": {"r²SCAN+rVV10": [-4.5, -5.9, -6.9, -7.6], "rev-vdW-DF2": [-5.8, -7.0, -7.7, -8.3], "optB88-vdW": [-5.0, -6.3, -7.2, -7.8], "HSE06-D3(BJ)": [-6.4, -7.5, -8.2, -8.7], "ωB97M-V": [-5.0, -6.3, -7.2, -7.8], "spread": [1.9, 1.6, 1.3, 1.1]}}, "reactions": [{"equation": "C₂H₅O* + H₂O → EtOH + OH*", "vibrations": "calculated", "over_its_transition_state_from_the_bound_molecule": {"log10_prefactor_per_second_at_250_C": 12.6, "arrhenius_activation_energy_eV_at_250_C": {"r²SCAN+rVV10": 0.57, "rev-vdW-DF2": 0.53, "optB88-vdW": 0.56, "HSE06-D3(BJ)": 0.56, "ωB97M-V": 0.62}, "log10_rate_constant_per_second": {"r²SCAN+rVV10": [5.8, 7.1, 8.0, 8.6], "rev-vdW-DF2": [6.3, 7.5, 8.3, 8.9], "optB88-vdW": [6.0, 7.2, 8.1, 8.7], "HSE06-D3(BJ)": [6.0, 7.2, 8.1, 8.7], "ωB97M-V": [5.2, 6.6, 7.5, 8.2], "spread": [1.1, 0.9, 0.8, 0.7]}}, "log10_reverse_rate_constant_per_second": {"r²SCAN+rVV10": [10.5, 11.0, 11.3, 11.5], "rev-vdW-DF2": [11.6, 11.8, 12.0, 12.1], "optB88-vdW": [11.3, 11.6, 11.8, 11.9], "HSE06-D3(BJ)": [10.5, 10.9, 11.3, 11.5], "ωB97M-V": [9.2, 9.9, 10.4, 10.7], "spread": [2.4, 1.9, 1.6, 1.4]}, "desorption_of_its_by_product": {"log10_prefactor_per_second_at_250_C": 17.7, "arrhenius_activation_energy_eV_at_250_C": {"r²SCAN+rVV10": 0.54, "optB88-vdW": 0.54, "ωB97M-V": 0.6}, "log10_rate_constant_per_second": {"r²SCAN+rVV10": [11.2, 12.5, "at once", "at once"], "rev-vdW-DF2": ["at once", "at once", "at once", "at once"], "optB88-vdW": [11.2, 12.5, "at once", "at once"], "HSE06-D3(BJ)": [12.4, "at once", "at once", "at once"], "ωB97M-V": [10.5, 11.9, 12.8, "at once"]}}, "log10_chance_that_a_colliding_molecule_reacts_before_it_leaves": {"r²SCAN+rVV10": [-3.6, -3.6, -3.6, -3.6], "rev-vdW-DF2": [-4.3, -4.2, -4.1, -4.1], "optB88-vdW": [-4.1, -3.8, -3.8, -3.7], "HSE06-D3(BJ)": [-5.2, -5.0, -4.8, -4.6], "ωB97M-V": [-4.6, -4.5, -4.4, -4.2], "spread": [1.6, 1.4, 1.2, 1.0]}, "log10_rate_per_site_per_second": {"r²SCAN+rVV10": [1.2, 1.2, 1.1, 1.1], "rev-vdW-DF2": [0.5, 0.5, 0.6, 0.6], "optB88-vdW": [0.7, 0.9, 0.9, 0.9], "HSE06-D3(BJ)": [-0.5, -0.2, -0.1, 0.1], "ωB97M-V": [0.1, 0.2, 0.3, 0.4], "spread": [1.7, 1.4, 1.2, 1.0]}}]}, "notes_on_the_results": {"doubts": ["The layer is crowded, in that its weakest molecule gains 0.4 eV less than a lone one in r²SCAN+rVV10. Any one molecule's loss can relieve that, so a fast loss may only thin the layer."]}, "run_times": ["r²SCAN+rVV10 relaxation, with the learned potential PET-MAD choosing the steps, 5 runs (132 to 141 atoms): 52 to 578 s each on 16 vCPUs (AMD EPYC, Intel Xeon).", "r²SCAN+rVV10 single point, with a search for lower electronic states, 8 runs (132 to 141 atoms): 91 to 344 s each on 16 vCPUs (AMD EPYC, Intel Xeon).", "r²SCAN+rVV10 relaxation of a molecule in the DFT code, with the learned potential PET-MAD choosing the steps, 2 runs (3 to 9 atoms): 14 to 29 s each on 8 vCPUs (AMD EPYC).", "r²SCAN+rVV10 single point of a molecule in the DFT code, with a search for lower electronic states, 2 runs (3 to 9 atoms): 15 to 28 s each on 8 vCPUs (AMD EPYC, Intel Xeon).", "search for the step's paths with the learned potential PET-MAD and D3(BJ) (141 atoms): 2,463 s on 32 vCPUs (Intel Xeon).", "r²SCAN+rVV10 search for saddles and their ends in the DFT code, with the learned potential PET-MAD choosing the steps (141 atoms): 2,036 s on 16 vCPUs (Intel Xeon).", "anneals by molecular dynamics, and relaxations with a learned potential, and not DFT (132 atoms): 16 s on one shared H100.", "rev-vdW-DF2 single point of a molecule in the DFT code, with a search for lower electronic states, 2 runs (3 to 9 atoms): 9 to 21 s each on 8 vCPUs (AMD EPYC, Intel Xeon).", "optB88-vdW single point of a molecule in the DFT code, with a search for lower electronic states, 2 runs (3 to 9 atoms): 16 to 21 s each on 8 vCPUs (AMD EPYC, Intel Xeon).", "HSE06-D3(BJ) single point of a molecule in the DFT code, with a search for lower electronic states, 2 runs (3 to 9 atoms): 10 to 23 s each on 8 vCPUs (AMD EPYC, Intel Xeon).", "ωB97M-V single point of a molecule in the DFT code, with a search for lower electronic states, 2 runs (3 to 9 atoms): 44 to 70 s each on 8 vCPUs (AMD EPYC, Intel Xeon).", "rev-vdW-DF2 single point, with a search for lower electronic states (138 atoms): 178 s on 16 vCPUs (Intel Xeon).", "optB88-vdW single point, with a search for lower electronic states (138 atoms): 111 s on 16 vCPUs (AMD EPYC).", "HSE06-D3(BJ) single point, with a search for lower electronic states (138 atoms): 462 s on 16 vCPUs (AMD EPYC).", "ωB97M-V single point, with a search for lower electronic states (138 atoms): 4,737 s on 16 vCPUs (Intel Xeon).", "rev-vdW-DF2 single points on 4 structures in the DFT code, with a search for lower electronic states (141 atoms): 477 s on 16 vCPUs (Intel Xeon).", "optB88-vdW single points on 4 structures in the DFT code, with a search for lower electronic states (141 atoms): 716 s on 16 vCPUs (Intel Xeon).", "HSE06-D3(BJ) single points on 4 structures in the DFT code, with a search for lower electronic states (141 atoms): 2,251 s on 16 vCPUs (AMD EPYC).", "ωB97M-V single points on 4 structures in the DFT code, with a search for lower electronic states (141 atoms): 10,697 s on 16 vCPUs (AMD EPYC).", "r²SCAN+rVV10 force constants by finite differences in the DFT code, 7 runs (132 to 141 atoms): 146 to 3,220 s each on 16 vCPUs (AMD EPYC, Intel Xeon).", "r²SCAN+rVV10 force constants by finite differences in the DFT code, 2 runs (3 to 9 atoms): 57 to 704 s each on 8 vCPUs (AMD EPYC, Intel Xeon)."]}